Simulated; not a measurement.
{"formula": "Cd2OTe", "space_group": "I-42d", "property": "lattice thermal conductivity", "of": {"temperature_K": 600}, "method": {"name": "the phonons' Boltzmann equation with three-phonon, four-phonon and isotope scattering but none by electrons, and wave-like tunnelling between branches, on forces from r²SCAN", "program": "The DFT code, phono3py 4.13 and FourPhonon 1.3, with our own scripts for the force constants", "known_error": "In our tests near 300 K, some in PBEsol, crystals that were too anharmonic for this method or had imaginary modes came out at 0.3 to 4 times the measured value."}, "notes": ["The crystal is taken as perfectly ordered, and any mixing of its elements on one kind of site, as in a solid solution, would usually lower the conductivity, and greatly if their masses differ widely.", "In r²SCAN the crystal has no gap, or one of under 0.1 eV. Heat that electrons carry, which is most of a good metal's, is left out, and so is their scattering of phonons. In our test, InAs, InSb and black phosphorus, whose calculated gaps are under 0.1 eV, came within 13% of their measured conductivities. Cu, TiC and θ-TaN came within 15% of the lattice's part in published calculations that have that scattering, but W was 4 times as high. Al was about 2 to 3.5 times as high as published even without it. TiN, HfN, TaC and NbC, which were checked for their high values, were 4 to 9 times as high as published lattice parts.", "The supercells' electrons are smeared by 0.2 eV, which weakens any anomaly that comes from the Fermi surface.", "Wavevectors q are in the reciprocal axes of the conventional cell.", "The values leave out spin–orbit coupling.", "The remaining notes are on the crystal's structure and ground state.", "The gap of an oxide of Zn, Cd, In or tetravalent Sn in r²SCAN is often half the real one."], "caution": "Some of these results are doubtful; see the notes after them.", "structure": {"cell": {"a": 5.796, "c": 11.328}, "sites": [["Cd", "8d", 0.1557, 0.25, 0.125], ["O", "4a", 0, 0, 0], ["Te", "4b", 0, 0, 0.5]], "relaxed_in": "r²SCAN", "starting_structure": "a calculated one from the Alexandria database"}, "values": {"conductivity_W_per_m_K": null}, "ground_state": {"method": "r²SCAN", "program": "dft", "energy_above_hull_meV_per_atom": 125, "magnetic_order": "none"}, "notes_on_the_results": {"notes": ["The conductivity isn't settled, since in displacements as large as thermal motion's at 600 K the cubic forces are 36.4% of the harmonic ones, and we trust force constants of the lattice at rest only up to 30%. Its phonons' widths are on average 5.4% of their frequencies. The fitted force constants give no imaginary phonon.", "The solution itself came to 1.08 W/(m K), as a mean over directions. That and the figures below may be far off, and count as no values. In our tests, crystals that were too anharmonic mostly came out at 0.4 to 0.9 times their measured conductivities, but CuI at 4 times. The force constants were fitted to the forces in 140 randomly displaced supercells, without the long-range forces of Born charges, which need a gap.", "By direction, the solution came to 1.09 W/(m K) in the plane of a and b, and 1.06 along c.", "The heat capacity is 1.70 MJ/(m³ K). In displacements as large as classical thermal motion's, the cubic forces are 36% of the harmonic ones. The strongest bonds set that figure, which says little of a loosely held atom. Over all the modes, most of which carry little heat, the phonons' widths are on average 5.4% of their frequencies, and would be 3.2% without four-phonon scattering. Four-phonon collisions make 29% of the scattering of those that carry the heat.", "Half of the heat is carried by phonons below 26 cm⁻¹, and nine tenths below 87, in a spectrum that reaches 423 and whose widest gap runs from 185 to 354. Half is carried by free paths of over 19 nm, in modes that hold 0.68% of the heat capacity. Half is carried by phonons that are faster than 1.5 km/s, and half by those that live longer than 11 ps. These medians follow whichever modes still carry the heat, so more scattering can raise them.", "By frequency, in steps of 20 cm⁻¹ from zero, the shares of the heat are 36, 35, 14, 3, 5 and 2%, with 4% above 120. By branch, counted from the lowest at each wavevector, the first 6 carry 23, 27, 23, 5, 5 and 3%, and the other 18 together 14%.", "These are the 8 modes with the largest shares of the heat on this mesh of 1,210 wavevectors, each with its number of equivalent wavevectors, its frequency, speed and lifetime, and their joint share: branch 3 at q = (1/11, 0, 0), ×4, 18 cm⁻¹, 3.4 km/s, 42 ps, 6.3%; branch 2 at q = (1/11, 0, 0), ×4, 11 cm⁻¹, 2.0 km/s, 84 ps, 4.4%; branch 3 at q = (1/11, 0, 1/5), ×8, 29 cm⁻¹, 3.3 km/s, 14 ps, 3.9%; branch 1 at q = (1/11, 0, 0), ×4, 8 cm⁻¹, 1.4 km/s, 120 ps, 3.1%; branch 3 at q = (1/11, 1/11, 0), ×4, 26 cm⁻¹, 3.3 km/s, 22 ps, 2.7%; branch 2 at q = (1/11, 0, 1/5), ×8, 14 cm⁻¹, 1.8 km/s, 35 ps, 2.7%; branch 3 at q = (0, 0, 1/5), ×2, 20 cm⁻¹, 3.4 km/s, 30 ps, 2.6%; branch 2 at q = (1/11, 1/11, 0), ×4, 15 cm⁻¹, 2.0 km/s, 43 ps, 2.0%. The modes nearest Γ also stand for the longer waves that the mesh misses, so their shares, and those of the lowest frequencies, depend on the mesh. The four-phonon rates are sampled at random, so the lifetime and share of a mode that is scattered mostly that way can be far off.", "It would be 39% higher without four-phonon scattering, the same with one isotope of each element, and 1% lower by relaxation times, which treat every collision as resisting the flow. Tunnelling between modes gives 12% of it, or 0.13 W/(m K), which is left out of the shares of the heat above. Our own correction for the longest sound waves, which phono3py's mesh samples poorly, gives 13% of the conductivity. In grains of 100 nm, whose walls scatter every phonon, it is 0.82 W/(m K), or 76% as much. Of the heat in those grains, tunnelling aside, half is carried below 31 cm⁻¹ and nine tenths below 97, and the lowest three branches carry 65%. With the bulk crystal's tunnelling, the conductivity within such a grain is 0.83 W/(m K) along a, 0.83 along b and 0.81 along c. Tunnelling isn't calculated again for the mean values without four-phonon scattering, with one isotope of each element and in grains, but is held at 0.13 W/(m K).", "By the fitted force constants, the lowest optical mode at Γ is 42 cm⁻¹, with 74% of its kinetic energy on Cd and 26% on Te; and the lowest mode of the waves that double the cell, at the zone-boundary point q = (0, 0, 1), is 27 cm⁻¹, moving the atoms mostly perpendicular to c, with 65% of its kinetic energy on Cd and 34% on Te. Under 40 cm⁻¹ the fit can be off by tens of cm⁻¹, and can hide a weak instability.", "At 600 K its phonons are strongly damped. Heat then also shifts their frequencies, which is left out, and can change the value by a third or more.", "A separate calculation of its harmonic spectrum, by frozen waves, found no imaginary mode at its own wavevectors."]}, "run_times": {"this_property": ["Drawing of randomly displaced supercells: 2 s on 4 vCPUs (AMD EPYC).", "r²SCAN single point, 144 runs: from 14 s (24 atoms, 32 k-points) to 1.9 min (40 atoms, 60 k-points) on 16 vCPUs, summing to 83 min.", "phono3py and FourPhonon, phonon Boltzmann transport with three-phonon scattering and randomly sampled four-phonon processes, after a fit of force constants to given forces (8 atoms, 1,210 three-phonon q-points): 2.6 min on 16 vCPUs (Intel Xeon).", "Together these used 23 vCPU-hours."]}}